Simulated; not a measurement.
{"series": "on α-cristobalite SiO₂(101) with 4.9 single silanols per nm²: first VOL₃ binds at O–H and loses L as HL; and in this step an H atom takes the grafted group's L, as HL", "what_changes": "the ligand L", "about": "These values are gathered from the members' own records, and the series may have further members that aren't given here. A pair of members is compared in the methods that have both. The methods disagree on it if two put it in opposite orders, each by more than any stated margin, and it's otherwise too close to tell if one is within that margin. Signs are counted likewise. A percentage is null where the mean size is within the margin. Agreement between methods doesn't show that they're right.", "quantities": [{"quantity": "the barrier from the lowest earlier minimum on the surface to the saddle, in eV", "methods_and_checks": ["Plane-wave PAW DFT on slabs in the DFT code, with no zero-point terms. A learned potential proposed the structures, r²SCAN+rVV10 converged them, and any other method is a single point on those. This sort of step hasn't been checked against measurements. Where 17 of our saddles' energies from the gas were set against experiments, mostly for small molecules on silicon and metals, r²SCAN+rVV10 was off by 0.38 eV on average (70% of their mean size), and too low in 16. On the same structures the error was 0.30 eV (55%) in rev-vdW-DF2, 0.28 eV (51%) in RPBE. RPBE has no dispersion term, so can put a state that dispersion binds, as it does a large adsorbed molecule, far too high. The methods' agreement is therefore also counted without it. A value “on a cluster” is a hybrid's on the slab, corrected to the named method on a cluster that is cut from it, and so isn't independent of that hybrid's."], "members": [{"member": "Cl", "note": "Its radical was aimed by rule, with no wider search.", "r²SCAN+rVV10": 0.02, "HSE06-D3(BJ)": 0.09, "rev-vdW-DF2": 0.0, "RPBE": 0.06}, {"member": "OiPr", "r²SCAN+rVV10": 0.15, "CCSD(T) on a cluster": 0.38, "HSE06-D3(BJ)": 0.29, "rev-vdW-DF2": 0.1, "RPBE": 0.24, "ωB97M-V": 0.35}]}, {"quantity": "the largest rise on the whole way from the reactants to the products, any desorption included, in eV", "methods_and_checks": ["Plane-wave PAW DFT on slabs in the DFT code, with no zero-point terms. A learned potential proposed the structures, r²SCAN+rVV10 converged them, and any other method is a single point on those. This sort of step hasn't been checked against measurements. Where 17 of our saddles' energies from the gas were set against experiments, mostly for small molecules on silicon and metals, r²SCAN+rVV10 was off by 0.38 eV on average (70% of their mean size), and too low in 16. On the same structures the error was 0.30 eV (55%) in rev-vdW-DF2, 0.28 eV (51%) in RPBE. RPBE has no dispersion term, so can put a state that dispersion binds, as it does a large adsorbed molecule, far too high. The methods' agreement is therefore also counted without it. A value “on a cluster” is a hybrid's on the slab, corrected to the named method on a cluster that is cut from it, and so isn't independent of that hybrid's."], "members": [{"member": "Cl", "note": "Its radical was aimed by rule, with no wider search.", "r²SCAN+rVV10": 0.39, "CCSD(T) on a cluster": 0.37, "HSE06-D3(BJ)": 0.34, "rev-vdW-DF2": 0.31, "RPBE": 0.1, "ωB97M-V": 0.36}, {"member": "OiPr", "r²SCAN+rVV10": 1.2, "CCSD(T) on a cluster": 1.26, "HSE06-D3(BJ)": 1.1, "rev-vdW-DF2": 1.04, "RPBE": 0.37, "ωB97M-V": 1.19}], "agreement": {"margin": 0.03, "all methods but CCSD(T) on a cluster and RPBE": {"on_each_member's_sign": {"agree": 2, "disagree": 0}, "on_each_pair's_order": {"agree": 1, "disagree": 0}}, "all methods": {"on_each_member's_sign": {"agree": 2, "disagree": 0}, "on_each_pair's_order": {"agree": 1, "disagree": 0}}, "HSE06-D3(BJ) against r²SCAN+rVV10": {"on_each_member's_sign": {"agree": 2, "disagree": 0}, "on_each_pair's_order": {"agree": 1, "disagree": 0}, "mean_difference": -0.075, "mean_absolute_difference_as_percent_of_the_mean_size": 9.4, "mean_absolute_difference_in_changes_between_members_as_percent_of_their_mean_size": 6.2}, "rev-vdW-DF2 against r²SCAN+rVV10": {"on_each_member's_sign": {"agree": 2, "disagree": 0}, "on_each_pair's_order": {"agree": 1, "disagree": 0}, "mean_absolute_difference_as_percent_of_the_mean_size": 15.1, "mean_absolute_difference_in_changes_between_members_as_percent_of_their_mean_size": 9.9}, "ωB97M-V against r²SCAN+rVV10": {"on_each_member's_sign": {"agree": 2, "disagree": 0}, "on_each_pair's_order": {"agree": 1, "disagree": 0}, "mean_difference": -0.02, "mean_absolute_difference_as_percent_of_the_mean_size": 2.5, "mean_absolute_difference_in_changes_between_members_as_percent_of_their_mean_size": 2.5}, "CCSD(T) on a cluster against r²SCAN+rVV10": {"on_each_member's_sign": {"agree": 2, "disagree": 0}, "on_each_pair's_order": {"agree": 1, "disagree": 0}, "mean_difference": 0.02, "mean_absolute_difference_as_percent_of_the_mean_size": 5.0, "mean_absolute_difference_in_changes_between_members_as_percent_of_their_mean_size": 9.9}, "RPBE against r²SCAN+rVV10": {"on_each_member's_sign": {"agree": 2, "disagree": 0}, "on_each_pair's_order": {"agree": 1, "disagree": 0}, "mean_difference": -0.56, "mean_absolute_difference_as_percent_of_the_mean_size": 70.4, "mean_absolute_difference_in_changes_between_members_as_percent_of_their_mean_size": 66.7}}}, {"quantity": "the saddle's energy from the gas, in eV", "methods_and_checks": ["Plane-wave PAW DFT on slabs in the DFT code, with no zero-point terms. A learned potential proposed the structures, r²SCAN+rVV10 converged them, and any other method is a single point on those. This sort of step hasn't been checked against measurements. Where 17 of our saddles' energies from the gas were set against experiments, mostly for small molecules on silicon and metals, r²SCAN+rVV10 was off by 0.38 eV on average (70% of their mean size), and too low in 16. On the same structures the error was 0.30 eV (55%) in rev-vdW-DF2, 0.28 eV (51%) in RPBE. RPBE has no dispersion term, so can put a state that dispersion binds, as it does a large adsorbed molecule, far too high. The methods' agreement is therefore also counted without it. A value “on a cluster” is a hybrid's on the slab, corrected to the named method on a cluster that is cut from it, and so isn't independent of that hybrid's."], "members": [{"member": "Cl", "note": "Its radical was aimed by rule, with no wider search.", "r²SCAN+rVV10": -0.02, "HSE06-D3(BJ)": 0.08, "rev-vdW-DF2": -0.03, "RPBE": 0.1, "ωB97M-V": 0.17}, {"member": "OiPr", "r²SCAN+rVV10": 0.1, "HSE06-D3(BJ)": 0.27, "rev-vdW-DF2": 0.04, "RPBE": 0.3, "ωB97M-V": 0.39}], "agreement": {"margin": 0.03, "all methods but RPBE": {"on_each_member's_sign": {"agree": 1, "disagree": 0, "too_close_to_tell": 1}, "on_each_pair's_order": {"agree": 1, "disagree": 0}}, "all methods": {"on_each_member's_sign": {"agree": 1, "disagree": 0, "too_close_to_tell": 1}, "on_each_pair's_order": {"agree": 1, "disagree": 0}}, "HSE06-D3(BJ) against r²SCAN+rVV10": {"on_each_member's_sign": {"agree": 1, "disagree": 0, "too_close_to_tell": 1}, "on_each_pair's_order": {"agree": 1, "disagree": 0}, "mean_difference": 0.135, "mean_absolute_difference_as_percent_of_the_mean_size": 225.0, "mean_absolute_difference_in_changes_between_members_as_percent_of_their_mean_size": 58.3}, "rev-vdW-DF2 against r²SCAN+rVV10": {"on_each_member's_sign": {"agree": 1, "disagree": 0, "too_close_to_tell": 1}, "on_each_pair's_order": {"agree": 1, "disagree": 0}, "mean_difference": -0.035, "mean_absolute_difference_as_percent_of_the_mean_size": 58.3, "mean_absolute_difference_in_changes_between_members_as_percent_of_their_mean_size": 41.7}, "ωB97M-V against r²SCAN+rVV10": {"on_each_member's_sign": {"agree": 1, "disagree": 0, "too_close_to_tell": 1}, "on_each_pair's_order": {"agree": 1, "disagree": 0}, "mean_difference": 0.24, "mean_absolute_difference_as_percent_of_the_mean_size": 400.0, "mean_absolute_difference_in_changes_between_members_as_percent_of_their_mean_size": 83.3}, "RPBE against r²SCAN+rVV10": {"on_each_member's_sign": {"agree": 1, "disagree": 0, "too_close_to_tell": 1}, "on_each_pair's_order": {"agree": 1, "disagree": 0}, "mean_difference": 0.16, "mean_absolute_difference_as_percent_of_the_mean_size": 266.7, "mean_absolute_difference_in_changes_between_members_as_percent_of_their_mean_size": 66.7}}}, {"quantity": "the adsorption energy, in eV", "methods_and_checks": ["Plane-wave PAW DFT on slabs in the DFT code, with no zero-point terms. A learned potential proposed the structures, r²SCAN+rVV10 converged them, and any other method is a single point on those. This sort of step hasn't been checked against measurements. Where 17 of our saddles' energies from the gas were set against experiments, mostly for small molecules on silicon and metals, r²SCAN+rVV10 was off by 0.38 eV on average (70% of their mean size), and too low in 16. On the same structures the error was 0.30 eV (55%) in rev-vdW-DF2, 0.28 eV (51%) in RPBE. RPBE has no dispersion term, so can put a state that dispersion binds, as it does a large adsorbed molecule, far too high. The methods' agreement is therefore also counted without it. A value “on a cluster” is a hybrid's on the slab, corrected to the named method on a cluster that is cut from it, and so isn't independent of that hybrid's."], "members": [{"member": "Cl", "note": "Its radical was aimed by rule, with no wider search.", "r²SCAN+rVV10": -0.04, "HSE06-D3(BJ)": -0.01, "rev-vdW-DF2": -0.04, "RPBE": 0.04, "ωB97M-V": 0.05}, {"member": "OiPr", "r²SCAN+rVV10": -0.05, "HSE06-D3(BJ)": -0.02, "rev-vdW-DF2": -0.06, "RPBE": 0.05, "ωB97M-V": 0.04}], "agreement": {"margin": 0.03, "all methods but RPBE": {"on_each_member's_sign": {"agree": 0, "disagree": 2}, "on_each_pair's_order": {"agree": 0, "disagree": 0, "too_close_to_tell": 1}}, "all methods": {"on_each_member's_sign": {"agree": 0, "disagree": 2}, "on_each_pair's_order": {"agree": 0, "disagree": 0, "too_close_to_tell": 1}}, "HSE06-D3(BJ) against r²SCAN+rVV10": {"on_each_member's_sign": {"agree": 0, "disagree": 0, "too_close_to_tell": 2}, "on_each_pair's_order": {"agree": 0, "disagree": 0, "too_close_to_tell": 1}, "mean_difference": 0.03, "mean_absolute_difference_as_percent_of_the_mean_size": 66.7, "mean_absolute_difference_in_changes_between_members_as_percent_of_their_mean_size": null}, "rev-vdW-DF2 against r²SCAN+rVV10": {"on_each_member's_sign": {"agree": 2, "disagree": 0}, "on_each_pair's_order": {"agree": 0, "disagree": 0, "too_close_to_tell": 1}, "mean_difference": -0.005, "mean_absolute_difference_as_percent_of_the_mean_size": 11.1, "mean_absolute_difference_in_changes_between_members_as_percent_of_their_mean_size": null}, "ωB97M-V against r²SCAN+rVV10": {"on_each_member's_sign": {"agree": 0, "disagree": 2}, "on_each_pair's_order": {"agree": 0, "disagree": 0, "too_close_to_tell": 1}, "mean_difference": 0.09, "mean_absolute_difference_as_percent_of_the_mean_size": 200.0, "mean_absolute_difference_in_changes_between_members_as_percent_of_their_mean_size": null}, "RPBE against r²SCAN+rVV10": {"on_each_member's_sign": {"agree": 0, "disagree": 2}, "on_each_pair's_order": {"agree": 0, "disagree": 0, "too_close_to_tell": 1}, "mean_difference": 0.09, "mean_absolute_difference_as_percent_of_the_mean_size": 200.0, "mean_absolute_difference_in_changes_between_members_as_percent_of_their_mean_size": null}}}, {"quantity": "the reaction energy, in eV", "methods_and_checks": ["Plane-wave PAW DFT on slabs in the DFT code, with no zero-point terms. A learned potential proposed the structures, r²SCAN+rVV10 converged them, and any other method is a single point on those. This sort of step hasn't been checked against measurements. Where 17 of our saddles' energies from the gas were set against experiments, mostly for small molecules on silicon and metals, r²SCAN+rVV10 was off by 0.38 eV on average (70% of their mean size), and too low in 16. On the same structures the error was 0.30 eV (55%) in rev-vdW-DF2, 0.28 eV (51%) in RPBE. RPBE has no dispersion term, so can put a state that dispersion binds, as it does a large adsorbed molecule, far too high. The methods' agreement is therefore also counted without it. A value “on a cluster” is a hybrid's on the slab, corrected to the named method on a cluster that is cut from it, and so isn't independent of that hybrid's."], "members": [{"member": "Cl", "note": "Its radical was aimed by rule, with no wider search.", "r²SCAN+rVV10": -1.41, "HSE06-D3(BJ)": -1.87, "rev-vdW-DF2": -1.25, "RPBE": -1.24, "ωB97M-V": -2.18}, {"member": "OiPr", "r²SCAN+rVV10": -0.89, "HSE06-D3(BJ)": -1.39, "rev-vdW-DF2": -0.76, "RPBE": -1.1, "ωB97M-V": -1.7}], "agreement": {"margin": 0.03, "all methods but RPBE": {"on_each_member's_sign": {"agree": 2, "disagree": 0}, "on_each_pair's_order": {"agree": 1, "disagree": 0}}, "all methods": {"on_each_member's_sign": {"agree": 2, "disagree": 0}, "on_each_pair's_order": {"agree": 1, "disagree": 0}}, "HSE06-D3(BJ) against r²SCAN+rVV10": {"on_each_member's_sign": {"agree": 2, "disagree": 0}, "on_each_pair's_order": {"agree": 1, "disagree": 0}, "mean_difference": -0.48, "mean_absolute_difference_as_percent_of_the_mean_size": 41.7, "mean_absolute_difference_in_changes_between_members_as_percent_of_their_mean_size": 7.7}, "rev-vdW-DF2 against r²SCAN+rVV10": {"on_each_member's_sign": {"agree": 2, "disagree": 0}, "on_each_pair's_order": {"agree": 1, "disagree": 0}, "mean_difference": 0.145, "mean_absolute_difference_as_percent_of_the_mean_size": 12.6, "mean_absolute_difference_in_changes_between_members_as_percent_of_their_mean_size": 5.8}, "ωB97M-V against r²SCAN+rVV10": {"on_each_member's_sign": {"agree": 2, "disagree": 0}, "on_each_pair's_order": {"agree": 1, "disagree": 0}, "mean_difference": -0.79, "mean_absolute_difference_as_percent_of_the_mean_size": 68.7, "mean_absolute_difference_in_changes_between_members_as_percent_of_their_mean_size": 7.7}, "RPBE against r²SCAN+rVV10": {"on_each_member's_sign": {"agree": 2, "disagree": 0}, "on_each_pair's_order": {"agree": 1, "disagree": 0}, "mean_difference": -0.02, "mean_absolute_difference_as_percent_of_the_mean_size": 16.5, "mean_absolute_difference_in_changes_between_members_as_percent_of_their_mean_size": 73.1}}}]}